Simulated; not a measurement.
{"formula": "Li4TaNb3O12", "space_group": "R3", "property": "point defect", "of": {"defect": "F on O's site", "site": ["O", "9b", 0.0099, 0.3783, 0.4732]}, "method": {"name": "HSE06 supercell at one k-point, with the atoms relaxed from where r²SCAN left them after a search in PBEsol, and corrected for its size, with r²SCAN's changes of energy in a larger supercell of 220 atoms", "program": "VASP 6.6.1, with our DFT code for the band gap and the permittivities, and pydefect 0.10.1 for the correction", "known_error": "Twenty donors' levels were 0.13 eV from measured ones on average, but the eight deeper than 0.1 eV were 0.3 off and the worst 1.2; those tests had no larger supercell and no relaxation in the hybrid."}, "notes": ["Only the nearest neighbours are listed, so longer bonds may be left out. An element's sites are numbered in the order in which the structure lists them.", "In such a compound of Nb and Ta, HSE06's gap may be too wide as well as too narrow, and the levels' depths err with it.", "The remaining notes are on the crystal's structure and ground state.", "In a wide-gap oxide of Ti, V, Nb, Ta, Mo or W, the gap in r²SCAN is typically 0 to 15% below the measured edge of absorption, by our tests."], "caution": "Some of these results are doubtful; see the notes after them.", "values": {"host_band_gap_eV": 5.1, "stable_charges": [1, 0], "further_charges_may_be_stable": true, "transition_levels": [{"charges": "+1/0", "above_valence_band_eV": 4.31, "below_conduction_band_eV": 0.79}], "capture_of_a_carrier": {"charge_before": 0, "captures": "hole", "zero_phonon_line_eV": 4.31, "relaxation_energy_eV": 0.96, "mean_phonon_energy_meV": 89, "huang_rhys_factor": 10.8, "classical_barrier_to_nonradiative_capture_eV": 2.92, "emission_peak_if_radiative_eV": 3.35, "emission_width_at_300_K_eV": 0.71}}, "structure": {"cell": {"a": 5.137, "c": 27.725}, "sites": [["Li", "3a", 0, 0, 0], ["Li", "3a", 0, 0, 0.248], ["Li", "3a", 0, 0, 0.4984], ["Li", "3a", 0, 0, 0.7486], ["Ta", "3a", 0, 0, 0.3573], ["Nb", "3a", 0, 0, 0.1076], ["Nb", "3a", 0, 0, 0.6077], ["Nb", "3a", 0, 0, 0.8577], ["O", "9b", 0.0099, 0.3783, 0.4732], ["O", "9b", 0.0105, 0.6318, 0.723], ["O", "9b", 0.0101, 0.6316, 0.2232], ["O", "9b", 0.0108, 0.3799, 0.9732]], "relaxed_in": "r²SCAN", "starting_structure": "an ordered model of a disordered alloy, made by putting other elements into a structure from the Materials Project or the Crystallography Open Database and relaxing it with the learned potential PET-OMat"}, "ground_state": {"method": "r²SCAN", "program": "our DFT code", "energy_above_hull_meV_per_atom": 1, "magnetic_order": "none"}, "notes_on_the_results": {"notes": ["Charges from +1 to −1 were calculated, in a supercell of 80 atoms whose images lie 10.3 Å apart. There, at one mean-value k-point, away from Γ, VASP relaxed 36 defect structures with PBEsol, and then, with r²SCAN, the best at each charge that the defect held. A relaxation stops, often at its first step in the second functional, once it is predicted to gain under 4 meV more in the first or 8 meV in the second, and that gain is counted. One that runs out of steps may have up to 50 meV left. The size correction (after Kumagai and Oba) uses a static permittivity of 26 to 41 by axis. Each of three sites of O had its own search through the charges. The numbers here are for the site O1, on which the defect costs least in r²SCAN, to within 0.05 eV, at a charge of 0. Of the four sites that O has, only three were calculated.", "VASP then relaxed the perfect cell and three of the defect's structures in HSE06, on the same lattice. The perfect cell's atoms moved by up to 0.02 Å, which gained 0.14 eV, and the defect's structures were given the same moves beforehand. The valence-band top is the perfect cell's highest level, moved by r²SCAN's step from its k-point to the true top. The gap of 5.10 eV is HSE06's by our DFT code on r²SCAN's structure, plus the 0.07 eV by which relaxing widened it at the cell's k-point. These values leave out spin–orbit coupling, which narrows the ground state's gap by 0.05 eV.", "With r²SCAN, VASP also relaxed the states that are stable or nearly so in a larger supercell, of 220 atoms whose images lie 13.6 Å apart, and corrected them likewise. That changed their energies by −0.01 eV at +1 and −0.01 eV at 0. HSE06 wasn't run in that cell, and its energies at those charges are given the same changes.", "As the Fermi level rises through the gap, the defect's charge goes from +1 to 0. (+1/0) lies 4.31 eV above the valence-band top and 0.79 eV below the conduction-band bottom. No negative state was found to be stable in the gap (but no starting structure put a second electron into the first one's distortion).", "Counting from the valence-band top, the study from r²SCAN's energies, in HSE06's gap of 5.03 eV on r²SCAN's structure, has (+1/0) at 4.27 eV. That study's energy at a charge of 0 isn't plain r²SCAN's, whose self-interaction tends to spread a carrier. The trapped electron's energy is taken from its orbital, as calculated in the same structure without that carrier.", "At a charge of +1, it has 2 Li at 2.04 to 2.35 Å and 2 Nb at 2.14 to 2.25 Å, where O had 2 Nb at 1.87 to 2.12 Å and 2 Li at 2.05 to 2.26 Å. At a charge of 0, with one unpaired electron and 75% of the atoms' spin on one Nb, it has 2 Li at 2.00 to 2.36 Å and 2 Nb at 2.15 to 2.21 Å, where O had 2 Nb at 1.87 to 2.12 Å and 2 Li at 2.05 to 2.26 Å.", "The defect's own relaxation in HSE06 gained 0.01 eV at +1 and 0.01 eV at 0. With self-interaction taken out, the study in r²SCAN traps an electron 0.76 eV from the conduction-band bottom, at a charge of 0. Methods can differ by half an eV or more on such a carrier, even on one structure.", "At a charge of 0 the defect can capture a hole from the valence-band top, which frees 4.31 eV. The atoms then move, by 1.8 amu^½ Å in mass-weighted distance, and give 0.96 eV to phonons, so the emission peaks at 3.35 eV. Of that relaxation, 0.35 eV is the correction for the cell's size, mostly for the ions' polarisation beyond it. The motion and its forces are only those within the cell. By the forces that set off that motion, the phonons' mean energy is 89 meV, and so the Huang–Rhys factor is 11. That makes the band 0.69 eV wide at half its height in the cold, and 0.71 eV at 300 K. The two states' parabolas cross 2.9 eV up, which is the classical barrier to capture without light. Any error in HSE06's gap passes into these energies. Stiff modes rule the phonons' mean energy, so the Huang–Rhys factor is a lower bound. In our one test, HSE06 put the emission of C in GaN 0.6 eV too low.", "At a charge of −1 the extra electrons spread widely from each of the search's usual starting structures that settled in PBEsol, whose conduction band lies too low. So four distorted starting structures were relaxed again at a k-point where that band lies 0.13 eV higher. None gave a settled structure with those electrons localised in the gap. A DX centre isn't ruled out.", "The levels on the other sites are only for information, and are from r²SCAN's energies in the first supercell, counted from HSE06's valence-band top. On O2 it costs 0.05 eV more in mid-gap, and has (+1/0) at 4.63 eV. On O4 it costs 0.09 eV more in mid-gap, and has (+1/0) at 4.23 eV."]}, "run_times": {"this_property": ["Our DFT code, r²SCAN single point (20 atoms, 49 k-points): 5 s on 4 vCPUs (AMD EPYC 9R45).", "Our DFT code, HSE06 single point with band energies (20 atoms, 32 k-points, bands at 6 k-points): 65 s on 16 vCPUs (AMD EPYC).", "Our DFT code, r²SCAN single point with band energies (20 atoms, 108 k-points, bands at 4 k-points): 17 s on 4 vCPUs (AMD EPYC).", "Our DFT code, r²SCAN DFPT Γ-point phonons, permittivity and Born charges with their ground state (20 atoms, 49 k-points, further k-points of its own for the field's response): 37 s on 16 vCPUs (AMD EPYC).", "pydefect, finite-size charge corrections, 50 runs: 2 to 3 s each on 4 vCPUs, summing to 1.8 min.", "Its runs, timed or not, include those on the perfect crystal, and the semilocal search for the defect's structures."]}}